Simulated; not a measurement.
{"formula": "Sc2CuGa9", "space_group": "P4/mmm", "property": "Bader charges", "method": {"name": "r²SCAN, with Bader's analysis of the density", "program": "our DFT code", "known_error": "In our tests on over 100 crystals, our DFT code's and VASP's mean charges of an element differed by 0.01 e in the median, and by about 0.3 e at most, in perchlorates, where our DFT code's match a calculation with all the electrons."}, "notes": ["Sites are numbered by element in the order of the structure's list, and are given only where an element's atoms differ by 0.05 e or more.", "A Bader charge is not an oxidation state: in a salt it's usually smaller, and in an alloy it also counts how the atoms share the space.", "Our own script averages the atoms' charges, and gives any maximum of the density on a bond between two like atoms of a non-metal or metalloid to those atoms.", "Electrons between the atoms, as in an electride, count as an atom's unless the density has a maximum there."], "structure": {"cell": {"a": 4.052, "c": 12.011}, "sites": [["Sc", "2g", 0, 0, 0.3272], ["Cu", "1a", 0, 0, 0], ["Ga", "1c", 0.5, 0.5, 0], ["Ga", "2e", 0, 0.5, 0.5], ["Ga", "2h", 0.5, 0.5, 0.3373], ["Ga", "4i", 0, 0.5, 0.1514]], "relaxed_in": "r²SCAN", "starting_structure": "a calculated one from the Alexandria database"}, "values": {"mean_charges_e": {"Sc": 1.41, "Cu": -0.07, "Ga": -0.31}, "charges_of_unlike_sites_e": {"Ga1": -0.16, "Ga2": -0.48, "Ga3": -0.46, "Ga4": -0.18}, "mean_basin_volumes_Å3": {"Sc": 11.4, "Cu": 13.6, "Ga": 17.9}}, "ground_state": {"method": "r²SCAN", "program": "our DFT code", "energy_above_hull_meV_per_atom": 80, "magnetic_order": "none"}, "run_times": {"this_property": ["Our DFT code, r²SCAN single point with Bader charges (12 atoms, 432 k-points): 17 s on 4 vCPUs (AMD EPYC)."]}}